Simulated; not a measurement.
{"material": "amorphous Hf₂Si₂O₅N₂", "defect": "F in place of O", "method": "These results are calculated by density functional theory, in the hybrid HSE06 unless a key names another functional. The film is modelled by 6 periodic cells, with no surface, which were chosen from 12 for a low energy, a wide gap and few dangling bonds. First the learned potential PET-MAD-S 1.6 quenched them from the melt at about 70 K/ps, with springs to keep hot anions from pairing. r²SCAN then aged each by keeping whichever of over 100 local disturbances lowered it, and r²SCAN+rVV10 relaxed it to zero stress. Plain r²SCAN then relaxed its atoms once more. Each site is a random O atom of a cell. The film only relaxes about the defect, and isn't melted or annealed with it, so an impurity that was there during growth may be bonded otherwise. Our plane-wave PAW DFT code relaxed each charge at fixed volume and spin, first in r²SCAN (500 eV) from distorted starts and from the neighbouring charges' structures, and then in HSE06 (450 eV) from the best of those, at Γ. Spin–orbit coupling and zero-point motion are left out. Charged cells have Kumagai and Oba's correction, and vertical levels that of Gake et al., both in our own code, with the film's dielectric constants from perturbation theory in r²SCAN, at Γ in one to three of its cells.", "known_error": "In our tests, mostly on vacancies, H and main-group guests in oxides and nitrides, a site's thermodynamic level in HSE06 moved by 0.05 eV in VASP at the same structures (root mean square), by 0.2 in a cell four times as large, and by 0.2 with 60% more starts, which moved a mean of six sites by 0.1. Most hardly moved, and a few by 1 eV or more. Those starts moved HSE06's vertical levels by 0.4 eV, and formation energies in both HSE06 and r²SCAN by 0.2, apart from two sites in Si₃N₄. Where we compared them, HSE06's gaps of such cells lay from about 1.5 eV under measured ones (SiO₂ and AlN) to about 1 over (Nb₂O₅), so whether a level near an edge is in a real film's gap isn't settled.", "check_against_measurements": "We found no measured level of an identified defect in an amorphous nitride. In HSE06, eleven vertical levels in amorphous oxides were 0.9 eV from measured absorption, photoemission and detrapping energies (root mean square), which misses our bar of 0.6, though an absorption also has the attraction that these leave out. The error in a change was 1.2 eV, against 2.1 for predicting none. HSE06's thermodynamic levels in two silicate glasses failed against redox potentials in melts: under 80% of pairs were in order, and changes were worse than predicting none. A melt compensates each charge and these cells don't, and the errors follow the defect's charge, by about 1 eV for each unit.", "definitions": "A level is the Fermi level at which two relaxed charges are equal in energy, whatever barrier lies between them. A vertical level keeps the atoms of its first charge, and has no attraction between electron and hole. Each method's edges are its own highest filled and lowest empty levels of the same cell with nothing added. They can be tail states, and they and the film's own traps can lie on the miscoordinated atoms that a fast quench leaves. U is the level at which a charge gains an electron less that at which it loses one. It is given only at sites where every carrier is on or beside the defect, so its mean needn't be the difference of the mean levels. A carrier counts as spread if under about half of it lies in a sphere of 15 atoms' volume. So small a cell can't hold a shallow, hydrogen-like state. A state with no unpaired electron is spin-restricted. Each method has its own state of each charge, which is the lowest that it found, except that one with a spread carrier has to be 0.7 eV lower to count, and one with a carrier trapped elsewhere 0.5 eV. Charges that weren't tried can be lower, as the film itself can trap further carriers. A bond is any contact within 0.45 Å of the covalent radii's sum that no third atom bridges at over 80°. Formation energies have the Fermi level at the method's own valence edge, and exchange atoms with F₂ molecules and O₂ molecules. They leave out what the glass itself gained, where undoing the defect shows a gain. An atom's spin or share is that in its Voronoi cell.", "charges_tried": ["+1", "0", "−1"], "site": "1 of 6", "place_angstrom": [4.36, 6.35, 4.48], "bonds_of_the_O_that_was_there_in_r2scan": "Si at 1.64, Si at 1.65 Å", "the_host_cells_atoms_by_number_of_bonds_in_r2scan": {"Hf": {"5": 2, "6": 12, "7": 4, "8": 2}, "N": {"3": 13, "4": 7}, "O": {"2": 14, "3": 32, "4": 4}, "Si": {"4": 19, "5": 1}}, "structure_before_relaxing_made_from_the_r2scan_host": {"lattice_angstrom": [[10.863, -0.011, -0.057], [-0.015, 11.334, -0.1], [-0.055, -0.101, 10.907]], "positions_angstrom": {"Hf1": [5.56, 5.99, 1.09], "Hf2": [10.49, 3.2, 0.88], "Hf3": [9.52, 10.22, 4.13], "Hf4": [1.74, 9.05, 3.22], "Hf5": [0.62, 1.36, 3.34], "Hf6": [0.44, 8.53, 8.6], "Hf7": [5.23, 2.88, 7.37], "Hf8": [8.93, 10.75, 7.78], "Hf9": [5.59, 2.89, 0.11], "Hf10": [8.07, 7.49, 9.51], "Hf11": [2.62, 6.98, -0.05], "Hf12": [9.38, 11.02, 0.49], "Hf13": [0.85, 6.94, 5.87], "Hf14": [4.26, 0.03, 8.98], "Hf15": [10.67, 5.39, 9.51], "Hf16": [6.47, 11.1, 5.69], "Hf17": [3.27, 2.99, 2.27], "Hf18": [4.59, 8.29, 8.82], "Hf19": [2.56, 3.46, 9.36], "Hf20": [7.2, 9.18, 2.26], "N21": [7.0, 2.75, 9.11], "N22": [5.1, 4.14, 2.03], "N23": [2.23, 5.58, 9.17], "N24": [4.67, 9.85, 10.13], "N25": [9.68, 6.85, 2.06], "N26": [2.04, 5.26, 6.29], "N27": [10.22, 7.36, 10.27], "N28": [6.91, 11.38, 7.78], "N29": [9.02, 3.53, 5.25], "N30": [5.99, 0.71, 10.44], "N31": [1.25, 2.93, 7.61], "N32": [9.37, 4.76, 0.18], "N33": [6.93, 4.03, 6.92], "N34": [4.03, 9.88, 7.51], "N35": [10.29, 5.86, 4.64], "N36": [5.71, 10.43, 1.79], "N37": [9.92, 0.91, 4.51], "N38": [3.99, 7.01, 7.16], "N39": [10.77, 8.49, 4.27], "N40": [1.44, 8.73, 6.78], "O41": [5.97, 8.06, 5.44], "O42": [4.52, 6.98, 10.51], "O43": [7.49, 5.12, 2.25], "O44": [2.63, 1.54, 3.88], "O45": [8.59, 0.45, 9.8], "O46": [7.48, 9.78, 0.13], "O47": [3.98, 4.35, 7.9], "O48": [6.58, 3.48, 4.19], "O49": [6.21, 7.43, 2.85], "O50": [7.31, 10.29, 3.91], "O51": [8.21, 5.63, 8.79], "O52": [10.8, 1.52, 9.41], "O53": [7.52, 6.92, 0.5], "O54": [7.28, 5.79, 4.95], "O55": [7.12, 2.6, 1.53], "O56": [4.32, 2.18, 9.01], "O57": [5.87, 4.69, 10.51], "O58": [2.36, 0.46, 9.53], "O59": [0.76, 3.68, 10.27], "O60": [2.21, 8.35, 9.6], "O61": [2.5, 11.21, 5.72], "O62": [3.27, 2.7, 5.91], "O63": [0.99, 5.91, 0.66], "O64": [4.84, 1.06, 6.47], "O65": [6.5, 8.06, 8.6], "O66": [8.31, 7.91, 4.08], "O67": [3.19, 10.23, 2.58], "O68": [10.83, 6.69, 7.71], "O69": [9.93, 1.3, 1.49], "O70": [3.46, 3.32, 0.24], "O71": [1.38, 2.49, 1.76], "O72": [0.21, 10.65, 8.16], "O73": [9.12, 9.87, 2.11], "O74": [4.37, 1.33, 1.89], "O75": [9.16, 8.94, 8.51], "O76": [7.44, 1.4, 5.53], "O77": [3.6, 6.52, 1.88], "O78": [3.47, 8.83, 5.09], "O79": [0.75, 3.29, 4.92], "O80": [4.76, 11.59, 4.2], "O81": [8.56, 10.22, 5.97], "O82": [10.22, 3.71, 2.81], "O83": [2.68, 4.52, 3.42], "O84": [9.56, 3.7, 8.35], "O85": [0.22, 10.55, 10.66], "O86": [1.2, 8.28, 1.44], "O87": [1.98, 7.05, 3.89], "O88": [0.59, 10.74, 3.11], "O89": [9.6, 1.49, 7.09], "Si90": [9.81, 7.2, 3.74], "Si91": [3.15, 6.04, 3.4], "Si92": [1.84, 3.57, 6.14], "Si93": [4.4, 7.53, 5.61], "Si94": [0.8, 0.15, 9.53], "Si95": [2.78, 9.71, 6.39], "Si96": [9.0, 1.84, 5.51], "Si97": [4.45, 11.24, 2.57], "Si98": [10.89, 7.21, 0.93], "Si99": [6.84, 7.2, 4.36], "Si100": [6.62, 3.7, 2.58], "Si101": [10.59, 2.44, 8.05], "Si102": [8.58, 5.79, 1.21], "Si103": [3.05, 5.69, 7.61], "Si104": [5.96, 10.59, 0.13], "Si105": [7.14, 1.05, 9.25], "Si106": [7.87, 4.06, 8.36], "Si107": [10.3, 4.21, 4.35], "Si108": [3.53, 1.07, 5.26], "Si109": [7.45, 4.24, 5.35], "F110": [4.36, 6.35, 4.48]}}, "gap_in_hse06_ev": 4.63, "gap_in_r2scan_ev": 3.72, "levels": [{"charges": "+1/0", "above_valence_edge_in_hse06_ev": 3.89, "below_conduction_edge_in_hse06_ev": 0.75, "above_valence_edge_in_r2scan_ev": 3.23, "notes_on_hse06": ["Here a carrier lies mainly on the film's atoms beyond the defect's first neighbours at charge 0, in a trap that the film has anyway or that the defect made."]}, {"charges": "0/−1", "above_valence_edge_in_hse06_ev": 2.37, "below_conduction_edge_in_hse06_ev": 2.26, "above_valence_edge_in_r2scan_ev": 1.75, "notes_on_hse06": ["Here a carrier lies mainly on the film's atoms beyond the defect's first neighbours at charge 0 and −1, in a trap that the film has anyway or that the defect made."]}, {"charges": "+1/−1", "above_valence_edge_in_hse06_ev": 3.13, "below_conduction_edge_in_hse06_ev": 1.5, "above_valence_edge_in_r2scan_ev": 2.49, "notes_on_hse06": ["Here a carrier lies mainly on the film's atoms beyond the defect's first neighbours at charge −1, in a trap that the film has anyway or that the defect made."]}], "states_in_hse06": [{"charge": "+1", "unpaired_electrons": 0, "lowest_of_the_charges_tried_at_fermi_levels": "below 3.13 eV", "formation_energy_in_hse06_ev": -1.92, "formation_energy_in_r2scan_ev": -1.3, "correction_included_in_hse06_ev": 0.09, "bonds_of_the_added_F": "Si at 1.60 Å", "unpaired_electrons_tried_in_either_method": [0], "starts": {"HSE06": 1, "r²SCAN": 9}, "largest_force_ev_per_angstrom": 0.02, "relaxed_positions_of_atoms_that_moved_over_0.15_angstrom": {"Hf15": [10.65, 5.31, 9.31], "N27": [10.83, 7.11, 10.31], "O60": [2.35, 8.39, 9.5], "O63": [1.23, 5.9, 1.47], "O75": [9.22, 8.88, 8.73], "O77": [3.56, 6.51, 1.72], "O83": [2.58, 4.52, 3.3], "Si91": [2.39, 5.96, 2.72], "Si98": [11.0, 7.16, 1.09]}}, {"charge": "0", "unpaired_electrons": 1, "carriers": "some trapped elsewhere in the film", "formation_energy_in_hse06_ev": 1.96, "formation_energy_in_r2scan_ev": 1.94, "bonds_of_the_added_F": "Si at 1.61 Å", "atoms_with_most_spin": [{"atom": "Hf7", "spin": 0.34, "from_the_added_atom_angstrom": 4.6, "bonds": "O at 2.06, O at 2.08, N at 2.12, O at 2.12, N at 2.36, O at 2.62 Å"}, {"atom": "Hf14", "spin": 0.23, "from_the_added_atom_angstrom": 6.8, "bonds": "N at 2.05, O at 2.12, O at 2.16, N at 2.31, N at 2.37, O at 2.38, N at 2.48 Å"}], "other_minima": [{"uncorrected_energy_over_this_in_hse06_ev": 0.75, "unpaired_electrons": 1, "carriers": "on or beside the defect"}, {"uncorrected_energy_over_this_in_hse06_ev": 1.03, "unpaired_electrons": 1, "carriers": "on or beside the defect"}], "unpaired_electrons_tried_in_either_method": [1], "starts": {"HSE06": 3, "r²SCAN": 17}, "largest_force_ev_per_angstrom": 0.035, "relaxed_positions_of_atoms_that_moved_over_0.15_angstrom": {"Hf7": [5.34, 2.82, 7.47], "Hf14": [4.56, 0.1, 8.69], "Hf18": [4.55, 8.21, 8.96], "N24": [4.76, 9.91, 9.94], "N34": [4.25, 9.65, 7.16], "O52": [10.96, 1.46, 9.32], "O58": [2.48, 0.19, 9.12], "O65": [6.45, 7.92, 8.64], "O85": [0.31, 10.52, 10.52], "Si93": [4.48, 8.22, 6.13], "Si94": [0.92, 0.06, 9.35], "F110": [4.4, 6.09, 4.31]}}, {"charge": "−1", "unpaired_electrons": 0, "carriers": "some trapped elsewhere in the film", "lowest_of_the_charges_tried_at_fermi_levels": "above 3.13 eV", "formation_energy_in_hse06_ev": 4.34, "formation_energy_in_r2scan_ev": 3.69, "correction_included_in_hse06_ev": 0.3, "bonds_of_the_added_F": "Si at 1.60 Å", "shortest_new_or_shortened_unbridged_contacts_between_the_films_cations": ["Hf12–Si98 at 2.85 Å"], "trapped_pairs": [{"what": "a pair of electrons", "mainly_on": [{"atom": "Si98", "share": 0.34, "from_the_added_atom_angstrom": 6.5, "bonds": "O at 1.72, N at 1.74, N at 1.80, Hf at 2.85 Å"}, {"atom": "Hf12", "share": 0.14, "from_the_added_atom_angstrom": 8.0, "bonds": "O at 2.01, O at 2.02, O at 2.04, O at 2.12, O at 2.26, Si at 2.85 Å"}]}], "unpaired_electrons_tried_in_either_method": [0, 2], "starts": {"HSE06": 1, "r²SCAN": 17}, "largest_force_ev_per_angstrom": 0.039, "relaxed_positions_of_atoms_that_moved_over_0.15_angstrom": {"Hf11": [2.33, 6.94, 0.04], "Hf12": [9.48, 10.8, 0.49], "Hf15": [10.64, 5.33, 9.37], "Hf18": [4.39, 8.28, 8.94], "N25": [9.64, 7.06, 1.95], "N27": [10.8, 7.15, 10.27], "O42": [4.29, 6.94, 10.51], "O50": [7.14, 10.2, 4.09], "O58": [2.42, 0.51, 9.33], "O63": [1.47, 5.61, 1.44], "O65": [6.38, 7.95, 8.68], "O69": [10.07, 1.22, 1.45], "O73": [8.93, 10.17, 2.33], "O75": [9.19, 8.93, 8.71], "O85": [0.4, 10.62, 10.62], "Si91": [2.43, 5.9, 2.73], "Si98": [10.48, 8.16, 0.8], "F110": [4.45, 6.29, 4.71]}}]}